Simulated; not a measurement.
{"formula": "C11H16Cl3N3OV", "space_group": "P2_1", "property": "refractive index and optical absorption", "method": {"name": "r²SCAN+rVV10 by independent particles, moved to HSE06's gap, without excitons, local fields, phonons or spin–orbit coupling", "program": "dft", "known_error": "We have no test on magnets, and in our tests on 54 other crystals with direct gaps over 1.2 eV, it missed the refractive index measured below the gap by 3% on average."}, "notes": ["In a magnet one shift for all transitions is crude, and those within an ion's own shell, which colour many such crystals, are missing.", "The onsets share the error of HSE06's gap. In our tests on seven magnetic oxides of Ti or V, HSE06's gap was 0.9 to 2.2 eV wider than the measured one.", "Coordinates of k are in the reciprocal axes of the conventional cell.", "The remaining notes are on the crystal's structure and ground state.", "Without a U, the gap in r²SCAN+rVV10 of a compound with moments on an open d shell can be several times too narrow.", "r²SCAN+rVV10 can choose the wrong magnetic order, or give one to a crystal that really has none."], "caution": "The crystal's structure or ground state is in some doubt; see the notes after the results.", "values": {"refractive_index_at_long_wavelengths": 1.7, "electronic_permittivity": 2.88, "refractive_index_at_589_nm": 1.72, "refractive_index_at_589_nm_by_polarisation": {"along b": 1.67, "perpendicular to the ab plane": 1.72, "along a": 1.77}, "birefringence_at_long_wavelengths": 0.099, "birefringence_at_589_nm": 0.105, "abbe_number": 41, "onset_of_direct_absorption_at_1_per_μm_eV": 5.3, "onset_above_band_gap_eV": 1.16, "onset_of_direct_absorption_at_10_per_μm_eV": 6.09, "direct_absorption_at_589_nm_per_μm": 0, "efficiency_of_an_ideal_solar_cell_0.5_μm_thick_by_direct_absorption_percent": 0.0}, "structure": {"cell": {"a": 8.463, "b": 7.62, "c": 11.69, "beta": 102.14}, "sites": [["N", "2a", 0.0487, 0, 0.3898], ["N", "2a", 0.0411, 0.4285, 0.3162], ["N", "2a", 0.1871, 0.0599, 0.8892], ["H", "2a", 0.0157, 0.3904, 0.5956], ["H", "2a", -0.0058, 0.7944, 0.207], ["H", "2a", 0.0359, 0.588, 0.6539], ["H", "2a", 0.1031, 0.0528, 0.4701], ["H", "2a", 0.125, 0.2186, 0.1248], ["H", "2a", 0.138, 0.3954, 0.0272], ["H", "2a", 0.1842, 0.7239, 0.0759], ["H", "2a", 0.3189, 0.2961, 0.1064], ["H", "2a", 0.3592, 0.1042, 0.4232], ["H", "2a", 0.3746, 0.6214, 0.382], ["H", "2a", 0.3883, 0.435, 0.4753], ["H", "2a", 0.4151, 0.4118, 0.3284], ["H", "2a", 0.3835, 0.3337, 0.8529], ["H", "2a", 0.463, 0.7139, 0.0504], ["H", "2a", 0.4513, 0.5352, 0.7063], ["H", "2a", 0.5133, 0.4404, 0.9696], ["V", "2a", 0.2435, 0.914, 0.751], ["C", "2a", 0.1155, 0.8472, 0.2235], ["C", "2a", 0.1659, 0.9554, 0.3191], ["C", "2a", 0.178, 0.4523, 0.3474], ["C", "2a", 0.1892, 0.1509, 0.9681], ["C", "2a", 0.1931, 0.2718, 0.0629], ["C", "2a", 0.2223, 0.8074, 0.152], ["C", "2a", 0.321, 0.0234, 0.346], ["C", "2a", 0.349, 0.4812, 0.3854], ["C", "2a", 0.3789, 0.8758, 0.1753], ["C", "2a", 0.4269, 0.9829, 0.2735], ["C", "2a", 0.4929, 0.8378, 0.0966], ["O", "2a", 0.4319, 0.9216, 0.8027], ["Cl", "2a", 0.1778, 0.6581, 0.8442], ["Cl", "2a", 0.2223, 0.1818, 0.6348], ["Cl", "2a", 0.2404, 0.7508, 0.5799]], "relaxed_in": "r²SCAN+rVV10", "starting_structure": "a measured one from the Crystallography Open Database"}, "ground_state": {"method": "r²SCAN+rVV10", "program": "dft", "energy_above_hull_meV_per_atom": 194, "magnetic_order": "ferromagnetic", "kind_of_order_is_decided_in_this_method": false}, "notes_on_the_results": {"notes": ["Every transition is moved up by 1.96 eV, which makes the least direct gap 4.17 eV, as in HSE06. The band gap in HSE06 is 4.14 eV, and without phonons nothing is absorbed between the two.", "The transition across r²SCAN+rVV10's least direct gap, at a point near k = (0.5, 0.33, 0), is forbidden or nearly so: its Kane energy 2|p|²/m is under 0.01 eV. The first transition at that point whose mean Kane energy is 1 eV or more lies 2.59 eV higher.", "Direct absorption that is under 1 per μm, but can still matter in a thick piece, begins at the least direct gap of 4.17 eV.", "Some polarisation reaches 1 per μm at 5.27 eV, and each has done so by 5.41 eV. But they don't all reach it at once until 5.67 eV.", "Up to 11 eV, the mean ε₂, smoothed by 0.1 eV, has peaks of 3.8 at 7.0 eV and 2.7 at 8.2 eV.", "The remaining notes are on the crystal's structure and ground state.", "Its volume ends 6% smaller than in the measured structure from which it began. The calculation leaves out thermal and zero-point expansion.", "The magnetic order is undecided, since the lowest states are too close to rank with confidence. The spins lie 7.5 Å or more apart and hardly couple, so they would be paramagnetic at all but the lowest temperatures."]}, "run_times": {"this_property": ["HSE06 single point with band energies (70 atoms, 12 k-points, bands at 8 k-points, spin-polarised): 2.2 min on 32 vCPUs (Intel Xeon).", "r²SCAN+rVV10 single point with independent-particle optics (70 atoms, 60 k-points, 30-point k-mesh for the optics, 300 bands, k·p interpolation between the k-points, spin-polarised): 2.7 min on 16 vCPUs (AMD EPYC).", "r²SCAN+rVV10 single point with independent-particle optics (70 atoms, 60 k-points, 1 k-point for the optics, 102 empty bands, spin-polarised): 6.5 min on 16 vCPUs (Intel Xeon).", "Together these used 3.6 vCPU-hours."]}}